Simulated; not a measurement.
{"formula": "V6AlAs", "space_group": "Pm-3", "property": "Bader charges", "method": {"name": "r²SCAN, with Bader's analysis of the density", "program": "our DFT code", "known_error": "In our tests on over 100 crystals, our DFT code's and VASP's mean charges of an element differed by 0.01 e in the median, and by about 0.3 e at most, in perchlorates, where our DFT code's match a calculation with all the electrons."}, "notes": ["A Bader charge is not an oxidation state: in a salt it's usually smaller, and in an alloy it also counts how the atoms share the space.", "Our own script averages the atoms' charges, and gives any maximum of the density on a bond between two like atoms of a non-metal or metalloid to those atoms.", "Electrons between the atoms, as in an electride, count as an atom's unless the density has a maximum there."], "caution": "The crystal's structure or ground state is in some doubt; see the notes after the results.", "structure": {"cell": {"a": 4.746}, "sites": [["V", "6f", 0.2524, 0, 0.5], ["Al", "1a", 0, 0, 0], ["As", "1b", 0.5, 0.5, 0.5]], "relaxed_in": "r²SCAN", "starting_structure": "a calculated one, made by putting other elements into a structure from the Materials Project or the Crystallography Open Database and relaxing it with the learned potential PET-OMat"}, "values": {"mean_charges_e": {"V": 0.3, "Al": -0.29, "As": -1.5}, "mean_basin_volumes_Å3": {"V": 12.4, "Al": 13.9, "As": 18.8}}, "ground_state": {"method": "r²SCAN", "program": "our DFT code", "energy_above_hull_meV_per_atom": 50, "magnetic_order": "ferromagnetic", "kind_of_order_is_decided_in_this_method": false}, "notes_on_the_results": {"notes": ["The remaining notes are on the crystal's structure and ground state.", "The magnetic order is undecided, since the lowest states are too close to rank with confidence. DFT often gives a metal weak moments that the real one lacks, so this one's may not be real."]}, "run_times": {"this_property": ["Our DFT code, r²SCAN single point with Bader charges (8 atoms, 864 k-points, spin-polarised): 46 s on 4 vCPUs (AMD EPYC)."]}}